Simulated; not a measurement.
{"material": "amorphous Y₂O₃ on InGaAs₂", "family": "amorphous insulators on silicon, germanium and other cubic channels", "design": {"channel": "InGaAs2", "host": "Y", "guest": null, "share": 0.5, "nitrogen": 0}, "what": "one periodic stack of amorphous Y₂O₃ and InGaAs₂(001), with two interfaces", "formula": "Ga24In24Y54As40O93", "method": "A stack is periodic, with two abrupt interfaces on InGaAs₂(001), and has no native oxide, interlayer, hydrogen or fixed charge. Both of the channel's faces end in Ga and In. The insulator has just enough extra anions to take the electrons of the faces' cut bonds. The channel is an unstrained, ordered cell of eight atoms, and not a random alloy. The insulator was melted and quenched between the faces by the learned potential PET-MAD, with every mass set to 25 u, under restraints that keep the channel whole, its back bonds free of anions, the anions apart and the film unpolarised. Then r²SCAN relaxed it for up to about eight steps at one k-point, with the channel's inner planes held, and lined up the two sides by the potentials at their atoms. The insulator's edges are medians over 6 cells of the glass alone, which PET-MAD quenched and r²SCAN relaxed. They are from PBE0 with 1/ε∞ of exact exchange, in one snapshot of PET-MAD's zero-point and 300 K vibrations. The channel's edges are HSE06's at r²SCAN's lattice, with the valence edge raised as spin–orbit coupling raises r²SCAN's. The code is our DFT code, but for the channel's lattice and spin–orbit shift and the glass's ε∞, which are VASP's.", "check_against_measurements": {"summary": "This method failed its check, against internal photoemission from one group on 12 channels and photoemission from seven groups on silicon. Between channels, a change in the insulator's conduction edge over the channel's valence edge was 0.68 eV off (root mean square), where 0.5 was allowed and predicting no change gives 0.70. A change of insulator was 0.69 eV off for electrons, against 0.64, and 0.87 for holes, against 0.92. Without silica, both were about twice as far off as predicting no change. Against internal photoemission, the conduction edges of insulators other than silica lay 0.5 eV too low on silicon, on average, and 0.5 eV too high on germanium. Barriers for holes were 0.7 eV too high on average, and Al₂O₃'s and HfO₂'s on silicon 0.9 to 2.3 eV too high. Nine of the alloy channels weren't compared, SiGe among them. The channel's gap, which the barrier for electrons subtracts, is unchecked, as are the density, the permittivity and the bonds.", "properties": {}}, "caveats": ["The potential feels no long-range field, and it sets where the ions near the interface end up, and so the interface's dipole. Melting eight pairs again in r²SCAN moved their mean barriers by up to 0.7 eV, and the standard errors leave that out.", "A stack has a gap if r²SCAN gives it over 0.3 eV at its one k-point. The others are averaged in, and the mean is unsound if they are the majority.", "By our own rule, a cell is partly crystallised if its cations' strongest Bragg peak is over half a perfect crystal's. Glassy ones have 0.15 to 0.4 of it, and some lie between.", "The hybrid's gaps of these glasses can miss those of real films by about 2 eV either way. Silica's is 9.9 eV against a measured 8.9 (Afanas'ev and Stesmans, 2000)."], "this_stack": {"electron_barrier_ev": 2.445, "hole_barrier_ev": 2.498, "r2scan_gap_at_one_k_point_ev": 1.555}, "mean_of_all_stacks": {"electron_barrier_ev": 2.441, "hole_barrier_ev": 2.502, "percent_with_a_gap": 100.0}, "partly_crystallised": false, "strongest_bragg_peak_of_the_cations": 0.277, "mean_atom_of_the_channel_faces": {"bonds_to_insulator_anions": 2.312, "bonds_to_insulator_cations": 0.062, "bonds_along_the_face": 0.0, "share_with_under_four_bonds": 0.0}, "largest_force_left_ev_angstrom": 0.096, "quench_ps": 13.8, "structure_from_learned_potential": {"lattice_angstrom": [[11.782, 0.0, 0.0], [0.0, 11.782, 0.0], [0.0, 0.0, 32.496]], "sites_fractional": [["Ga", 0.0146, 0.0415, 0.4604], ["In", 0.2341, 0.2361, 0.4529], ["Ga", 0.9996, 0.5028, 0.4418], ["In", 0.1564, 0.7599, 0.4697], ["Ga", 0.5156, 0.0193, 0.4454], ["In", 0.7383, 0.2405, 0.4539], ["Ga", 0.5121, 0.5012, 0.4385], ["In", 0.6404, 0.7667, 0.4825], ["As", 0.1199, 0.3713, 0.4047], ["As", 0.3841, 0.1351, 0.4067], ["As", 0.0958, 0.8866, 0.4104], ["As", 0.3738, 0.6396, 0.4136], ["As", 0.6292, 0.3707, 0.4023], ["As", 0.8904, 0.1366, 0.4106], ["As", 0.6141, 0.8659, 0.4104], ["As", 0.8719, 0.6447, 0.4129], ["Ga", 0.0014, 0.2516, 0.3606], ["In", 0.2481, 0.997, 0.3645], ["Ga", 0.9944, 0.7481, 0.3641], ["In", 0.2574, 0.5075, 0.3635], ["Ga", 0.501, 0.2511, 0.3603], ["In", 0.7552, 0.9995, 0.3654], ["Ga", 0.4948, 0.7445, 0.3639], ["In", 0.7618, 0.512, 0.3625], ["As", 0.1151, 0.125, 0.3172], ["As", 0.385, 0.375, 0.3172], ["As", 0.1151, 0.625, 0.3172], ["As", 0.385, 0.875, 0.3172], ["As", 0.6151, 0.125, 0.3172], ["As", 0.885, 0.375, 0.3172], ["As", 0.6151, 0.625, 0.3172], ["As", 0.885, 0.875, 0.3172], ["Ga", 0.0, 0.0, 0.2719], ["In", 0.25, 0.25, 0.2719], ["Ga", 0.0, 0.5, 0.2719], ["In", 0.25, 0.75, 0.2719], ["Ga", 0.5, 0.0, 0.2719], ["In", 0.75, 0.25, 0.2719], ["Ga", 0.5, 0.5, 0.2719], ["In", 0.75, 0.75, 0.2719], ["As", 0.1151, 0.375, 0.2266], ["As", 0.385, 0.125, 0.2266], ["As", 0.1151, 0.875, 0.2266], ["As", 0.385, 0.625, 0.2266], ["As", 0.6151, 0.375, 0.2266], ["As", 0.885, 0.125, 0.2266], ["As", 0.6151, 0.875, 0.2266], ["As", 0.885, 0.625, 0.2266], ["Ga", 0.0, 0.25, 0.1813], ["In", 0.25, 0.0, 0.1813], ["Ga", 0.0, 0.75, 0.1813], ["In", 0.25, 0.5, 0.1813], ["Ga", 0.5, 0.25, 0.1813], ["In", 0.75, 0.0, 0.1813], ["Ga", 0.5, 0.75, 0.1813], ["In", 0.75, 0.5, 0.1813], ["As", 0.1151, 0.125, 0.136], ["As", 0.385, 0.375, 0.136], ["As", 0.1151, 0.625, 0.136], ["As", 0.385, 0.875, 0.136], ["As", 0.6151, 0.125, 0.136], ["As", 0.885, 0.375, 0.136], ["As", 0.6151, 0.625, 0.136], ["As", 0.885, 0.875, 0.136], ["Ga", 0.0017, 0.9967, 0.0902], ["In", 0.2455, 0.2531, 0.0879], ["Ga", 1.0, 0.4942, 0.0886], ["In", 0.2486, 0.7529, 0.0893], ["Ga", 0.4936, 0.0009, 0.091], ["In", 0.7493, 0.2563, 0.0895], ["Ga", 0.4975, 0.5015, 0.0895], ["In", 0.7538, 0.7491, 0.0911], ["As", 0.1102, 0.3741, 0.0386], ["As", 0.3773, 0.1183, 0.0424], ["As", 0.1193, 0.8816, 0.0415], ["As", 0.3764, 0.6221, 0.0432], ["As", 0.6201, 0.3869, 0.0426], ["As", 0.8871, 0.1231, 0.0446], ["As", 0.6095, 0.8692, 0.048], ["As", 0.8828, 0.6239, 0.0425], ["Ga", 0.0098, 0.2174, 0.9923], ["In", 0.2431, 0.0034, 0.9864], ["Ga", 0.0107, 0.7419, 0.0001], ["In", 0.2259, 0.5265, 0.9911], ["Ga", 0.498, 0.2548, 0.0039], ["In", 0.7087, 0.0337, 0.0101], ["Ga", 0.509, 0.7349, 0.9995], ["In", 0.7267, 0.5397, 0.9925], ["Y", 0.7492, 0.9298, 0.7279], ["O", 0.7203, 0.6451, 0.825], ["O", 0.5459, 0.583, 0.8716], ["Y", 0.252, 0.3138, 0.8229], ["Y", 0.5782, 0.3112, 0.6779], ["Y", 0.9131, 0.7581, 0.6535], ["O", 0.4209, 0.181, 0.8159], ["Y", 0.2501, 0.6547, 0.7928], ["Y", 0.005, 0.5057, 0.8225], ["O", 0.9602, 0.0652, 0.5144], ["Y", 0.3064, 0.418, 0.7156], ["Y", 0.2245, 0.9239, 0.72], ["O", 0.8192, 0.7687, 0.7113], ["O", 0.4351, 0.7256, 0.8034], ["Y", 0.1608, 0.0302, 0.8937], ["O", 0.7642, 0.1949, 0.8087], ["Y", 0.9044, 0.4909, 0.6072], ["O", 0.7199, 0.0094, 0.9473], ["Y", 0.5877, 0.2527, 0.8351], ["O", 0.6074, 0.1012, 0.8756], ["Y", 0.408, 0.54, 0.6189], ["O", 0.5203, 0.5026, 0.5609], ["Y", 0.6477, 0.5941, 0.6843], ["Y", 0.129, 0.9878, 0.6319], ["O", 0.2146, 0.9492, 0.5647], ["Y", 0.3832, 0.3437, 0.5423], ["Y", 0.9116, 0.6445, 0.5121], ["O", 0.1641, 0.5613, 0.7348], ["O", 0.7842, 0.6195, 0.6347], ["O", 0.0765, 0.0803, 0.6906], ["O", 0.8952, 0.3891, 0.8645], ["Y", 0.0442, 0.8958, 0.8088], ["Y", 0.6787, 0.7024, 0.5848], ["O", 0.5847, 0.9009, 0.6904], ["O", 0.2044, 0.8806, 0.9357], ["Y", 0.4884, 0.4749, 0.9243], ["O", 0.4797, 0.9744, 0.4982], ["O", 0.8462, 0.3045, 0.6185], ["Y", 0.007, 0.4669, 0.7155], ["Y", 0.8367, 0.6973, 0.7776], ["O", 0.3435, 0.5905, 0.9377], ["O", 0.5427, 0.6833, 0.6318], ["O", 0.4146, 0.3367, 0.9659], ["O", 0.1275, 0.3384, 0.6916], ["O", 0.7178, 0.2726, 0.5192], ["O", 0.0248, 0.7983, 0.5156], ["Y", 0.4278, 0.8357, 0.6477], ["O", 0.4651, 0.8849, 0.8791], ["O", 0.2568, 0.5057, 0.6554], ["Y", 0.9609, 0.4359, 0.9281], ["O", 0.4554, 0.4277, 0.4854], ["O", 0.1749, 0.8183, 0.7703], ["O", 0.0145, 0.8447, 0.6015], ["O", 0.6097, 0.588, 0.4756], ["Y", 0.7384, 0.1974, 0.9231], ["O", 0.0059, 0.5829, 0.6609], ["Y", 0.8919, 0.9188, 0.5582], ["Y", 0.5216, 0.0096, 0.9288], ["O", 0.1549, 0.4125, 0.9417], ["Y", 0.2689, 0.2639, 0.931], ["O", 0.2949, 0.7257, 0.6149], ["Y", 0.3968, 0.1437, 0.6237], ["Y", 0.6577, 0.4547, 0.5215], ["O", 0.9168, 0.2794, 0.7203], ["O", 0.3381, 0.08, 0.9286], ["O", 0.396, 0.2494, 0.6861], ["O", 0.5263, 0.7485, 0.5341], ["O", 0.3769, 0.4942, 0.7719], ["O", 0.8004, 0.0406, 0.6784], ["Y", 0.5944, 0.1023, 0.5335], ["O", 0.0293, 0.0846, 0.7947], ["O", 0.7336, 0.8681, 0.873], ["O", 0.1585, 0.0882, 0.4745], ["O", 0.6308, 0.1086, 0.4668], ["O", 0.8495, 0.9012, 0.7857], ["O", 0.7764, 0.7818, 0.5237], ["Y", 0.8664, 0.2077, 0.5631], ["O", 0.6502, 0.4149, 0.8089], ["O", 0.2298, 0.9724, 0.8389], ["O", 0.0179, 0.9074, 0.8773], ["O", 0.985, 0.091, 0.5972], ["O", 0.0465, 0.3622, 0.5812], ["O", 0.6007, 0.9178, 0.7947], ["Y", 0.0844, 0.2034, 0.7443], ["O", 0.2296, 0.7045, 0.8698], ["O", 0.3098, 0.9859, 0.6584], ["O", 0.2812, 0.7516, 0.5158], ["O", 0.1501, 0.2161, 0.8721], ["Y", 0.2222, 0.5249, 0.8908], ["O", 0.6311, 0.3429, 0.8947], ["O", 0.7817, 0.5524, 0.5539], ["O", 0.5801, 0.618, 0.9698], ["O", 0.583, 0.1653, 0.6349], ["Y", 0.5949, 0.7681, 0.85], ["O", 0.6057, 0.6667, 0.7442], ["Y", 0.1902, 0.6681, 0.6782], ["O", 0.109, 0.649, 0.969], ["O", 0.1008, 0.8317, 0.6771], ["Y", 0.4109, 0.6078, 0.5142], ["O", 0.2108, 0.163, 0.6062], ["Y", 0.7425, 0.0125, 0.8298], ["Y", 0.3483, 0.7755, 0.9158], ["Y", 0.0695, 0.7447, 0.907], ["Y", 0.8556, 0.9259, 0.9153], ["O", 0.3801, 0.9851, 0.7567], ["Y", 0.4016, 0.9918, 0.8259], ["Y", 0.9616, 0.2123, 0.839], ["O", 0.1271, 0.1394, 0.9642], ["Y", 0.667, 0.0005, 0.6316], ["Y", 0.1862, 0.3408, 0.6275], ["O", 0.4403, 0.1728, 0.5539], ["Y", 0.7256, 0.4941, 0.8679], ["O", 0.2812, 0.5155, 0.5495], ["O", 0.8859, 0.5095, 0.7662], ["O", 0.1001, 0.5922, 0.4757], ["O", 0.3663, 0.3463, 0.6077], ["O", 0.3422, 0.774, 0.7056], ["Y", 0.4921, 0.8207, 0.7478], ["O", 0.022, 0.5972, 0.5642], ["O", 0.8582, 0.0966, 0.8821], ["Y", 0.4236, 0.1656, 0.7455], ["O", 0.9361, 0.4523, 0.4914], ["Y", 0.9194, 0.1734, 0.6642], ["O", 0.9041, 0.2667, 0.9532], ["O", 0.7492, 0.0608, 0.5692], ["O", 0.4629, 0.8486, 0.9637], ["O", 0.7917, 0.5092, 0.9343], ["O", 0.2159, 0.2888, 0.515], ["O", 0.7767, 0.8468, 0.6097], ["O", 0.0531, 0.3296, 0.7962], ["Y", 0.1458, 0.7479, 0.5686], ["O", 0.4926, 0.4801, 0.6756], ["O", 0.192, 0.4954, 0.8258], ["O", 0.264, 0.2599, 0.7579], ["O", 0.7148, 0.4272, 0.7005], ["Y", 0.1118, 0.4542, 0.5281], ["Y", 0.5345, 0.5583, 0.7937], ["Y", 0.1424, 0.1131, 0.545], ["O", 0.594, 0.2428, 0.7413], ["Y", 0.7629, 0.3398, 0.7577], ["O", 0.0343, 0.5667, 0.8882], ["O", 0.939, 0.8011, 0.9541], ["O", 0.3463, 0.3792, 0.8826], ["Y", 0.3903, 0.8903, 0.5449], ["O", 0.5979, 0.1604, 0.9749], ["O", 0.9954, 0.6975, 0.8109], ["O", 0.4984, 0.9531, 0.5971]]}, "structure_after_r2scan": {"lattice_angstrom": [[11.782, 0.0, 0.0], [0.0, 11.782, 0.0], [0.0, 0.0, 32.496]], "sites_fractional": [["Ga", 0.0137, 0.0397, 0.4621], ["In", 0.2309, 0.2328, 0.4536], ["Ga", 0.9976, 0.5054, 0.4419], ["In", 0.152, 0.7587, 0.4706], ["Ga", 0.523, 0.0177, 0.4453], ["In", 0.7405, 0.2446, 0.4555], ["Ga", 0.5086, 0.5062, 0.4403], ["In", 0.6253, 0.7788, 0.4872], ["As", 0.1185, 0.3711, 0.4057], ["As", 0.3853, 0.134, 0.4085], ["As", 0.0942, 0.8861, 0.4109], ["As", 0.3726, 0.6431, 0.4135], ["As", 0.6272, 0.3748, 0.4042], ["As", 0.8908, 0.1378, 0.4116], ["As", 0.6178, 0.8635, 0.4105], ["As", 0.8719, 0.6466, 0.4126], ["Ga", 0.0013, 0.2518, 0.361], ["In", 0.2488, 0.997, 0.3654], ["Ga", 0.9947, 0.748, 0.364], ["In", 0.2573, 0.5077, 0.3642], ["Ga", 0.5017, 0.2521, 0.3615], ["In", 0.7557, 0.9996, 0.366], ["Ga", 0.4955, 0.7459, 0.3639], ["In", 0.7613, 0.512, 0.363], ["As", 0.1151, 0.125, 0.3172], ["As", 0.385, 0.375, 0.3172], ["As", 0.1151, 0.625, 0.3172], ["As", 0.385, 0.875, 0.3172], ["As", 0.6151, 0.125, 0.3172], ["As", 0.885, 0.375, 0.3172], ["As", 0.6151, 0.625, 0.3172], ["As", 0.885, 0.875, 0.3172], ["Ga", 0.0, 0.0, 0.2719], ["In", 0.25, 0.25, 0.2719], ["Ga", 0.0, 0.5, 0.2719], ["In", 0.25, 0.75, 0.2719], ["Ga", 0.5, 0.0, 0.2719], ["In", 0.75, 0.25, 0.2719], ["Ga", 0.5, 0.5, 0.2719], ["In", 0.75, 0.75, 0.2719], ["As", 0.1151, 0.375, 0.2266], ["As", 0.385, 0.125, 0.2266], ["As", 0.1151, 0.875, 0.2266], ["As", 0.385, 0.625, 0.2266], ["As", 0.6151, 0.375, 0.2266], ["As", 0.885, 0.125, 0.2266], ["As", 0.6151, 0.875, 0.2266], ["As", 0.885, 0.625, 0.2266], ["Ga", 0.0, 0.25, 0.1813], ["In", 0.25, 0.0, 0.1813], ["Ga", 0.0, 0.75, 0.1813], ["In", 0.25, 0.5, 0.1813], ["Ga", 0.5, 0.25, 0.1813], ["In", 0.75, 0.0, 0.1813], ["Ga", 0.5, 0.75, 0.1813], ["In", 0.75, 0.5, 0.1813], ["As", 0.1151, 0.125, 0.136], ["As", 0.385, 0.375, 0.136], ["As", 0.1151, 0.625, 0.136], ["As", 0.385, 0.875, 0.136], ["As", 0.6151, 0.125, 0.136], ["As", 0.885, 0.375, 0.136], ["As", 0.6151, 0.625, 0.136], ["As", 0.885, 0.875, 0.136], ["Ga", 0.002, 0.9963, 0.09], ["In", 0.2459, 0.2523, 0.0877], ["Ga", 0.0008, 0.493, 0.0884], ["In", 0.2486, 0.7527, 0.089], ["Ga", 0.494, 0.0, 0.0908], ["In", 0.7501, 0.2562, 0.0893], ["Ga", 0.4974, 0.502, 0.0892], ["In", 0.7528, 0.7499, 0.0909], ["As", 0.1104, 0.3729, 0.0385], ["As", 0.3785, 0.118, 0.0424], ["As", 0.12, 0.8829, 0.0417], ["As", 0.3768, 0.6217, 0.0428], ["As", 0.6199, 0.3874, 0.0426], ["As", 0.8872, 0.1226, 0.0446], ["As", 0.6088, 0.8698, 0.0474], ["As", 0.8816, 0.622, 0.0436], ["Ga", 0.011, 0.2159, 0.9921], ["In", 0.2483, 0.0028, 0.9863], ["Ga", 0.0085, 0.7418, 0.0019], ["In", 0.227, 0.5256, 0.9904], ["Ga", 0.4957, 0.2574, 0.0035], ["In", 0.7041, 0.0399, 0.0108], ["Ga", 0.5083, 0.7351, 0.9988], ["In", 0.726, 0.5397, 0.9926], ["Y", 0.7358, 0.9195, 0.7299], ["O", 0.7379, 0.6503, 0.8294], ["O", 0.5441, 0.5826, 0.8694], ["Y", 0.2591, 0.3184, 0.8184], ["Y", 0.5769, 0.3049, 0.6774], ["Y", 0.9066, 0.7534, 0.655], ["O", 0.4205, 0.1728, 0.8162], ["Y", 0.2191, 0.6729, 0.7966], ["Y", 0.0056, 0.4998, 0.8232], ["O", 0.9597, 0.065, 0.5164], ["Y", 0.3046, 0.4008, 0.7144], ["Y", 0.2159, 0.9242, 0.7184], ["O", 0.8098, 0.7594, 0.7132], ["O", 0.4128, 0.7135, 0.8021], ["Y", 0.1533, 0.0295, 0.896], ["O", 0.7553, 0.1983, 0.8116], ["Y", 0.8958, 0.4884, 0.6083], ["O", 0.7189, 0.0117, 0.9485], ["Y", 0.5804, 0.2559, 0.8372], ["O", 0.6089, 0.1054, 0.8769], ["Y", 0.4023, 0.5316, 0.6199], ["O", 0.5144, 0.4929, 0.5627], ["Y", 0.6398, 0.59, 0.6867], ["Y", 0.1208, 0.9831, 0.6319], ["O", 0.2096, 0.9466, 0.5659], ["Y", 0.3786, 0.3375, 0.5421], ["Y", 0.9045, 0.6439, 0.5134], ["O", 0.1639, 0.5556, 0.7363], ["O", 0.7776, 0.6155, 0.6363], ["O", 0.0688, 0.0703, 0.6925], ["O", 0.896, 0.3879, 0.8659], ["Y", 0.034, 0.9028, 0.8107], ["Y", 0.6718, 0.6991, 0.5869], ["O", 0.5743, 0.8901, 0.6916], ["O", 0.2031, 0.8789, 0.9369], ["Y", 0.4882, 0.4747, 0.9239], ["O", 0.506, 0.9548, 0.4985], ["O", 0.8419, 0.3001, 0.6223], ["Y", 0.0052, 0.459, 0.7166], ["Y", 0.8441, 0.6929, 0.7784], ["O", 0.3422, 0.5927, 0.9373], ["O", 0.5351, 0.6754, 0.6339], ["O", 0.4119, 0.339, 0.9659], ["O", 0.1222, 0.329, 0.6912], ["O", 0.7165, 0.2736, 0.5217], ["O", 0.0194, 0.7958, 0.5167], ["Y", 0.4193, 0.828, 0.6477], ["O", 0.4641, 0.8825, 0.8771], ["O", 0.2506, 0.4957, 0.6559], ["Y", 0.9619, 0.4369, 0.9291], ["O", 0.4491, 0.4286, 0.4862], ["O", 0.1636, 0.8334, 0.7713], ["O", 0.0078, 0.8396, 0.6025], ["O", 0.5982, 0.5959, 0.4791], ["Y", 0.7375, 0.1984, 0.9233], ["O", 0.9994, 0.5756, 0.6624], ["Y", 0.8854, 0.918, 0.5598], ["Y", 0.5246, 0.0052, 0.9274], ["O", 0.1573, 0.4121, 0.9415], ["Y", 0.2693, 0.2621, 0.929], ["O", 0.286, 0.7163, 0.6167], ["Y", 0.389, 0.1378, 0.6238], ["Y", 0.6516, 0.455, 0.5217], ["O", 0.9113, 0.2737, 0.7222], ["O", 0.339, 0.077, 0.9293], ["O", 0.3955, 0.2417, 0.6866], ["O", 0.5157, 0.745, 0.5397], ["O", 0.3853, 0.4258, 0.7763], ["O", 0.788, 0.0343, 0.6814], ["Y", 0.5956, 0.1052, 0.5342], ["O", 0.0168, 0.0852, 0.7973], ["O", 0.7204, 0.8737, 0.8749], ["O", 0.1588, 0.084, 0.476], ["O", 0.6279, 0.1162, 0.4678], ["O", 0.8445, 0.8959, 0.7875], ["O", 0.7683, 0.7817, 0.5262], ["Y", 0.8666, 0.2087, 0.5658], ["O", 0.6472, 0.4169, 0.81], ["O", 0.2206, 0.9709, 0.8412], ["O", 0.0123, 0.9032, 0.8793], ["O", 0.9757, 0.0854, 0.6004], ["O", 0.0329, 0.3496, 0.5783], ["O", 0.5987, 0.9071, 0.7933], ["Y", 0.0768, 0.1957, 0.7457], ["O", 0.2233, 0.7068, 0.8702], ["O", 0.3025, 0.9807, 0.6582], ["O", 0.2778, 0.7525, 0.517], ["O", 0.1492, 0.2143, 0.8733], ["Y", 0.223, 0.5242, 0.8901], ["O", 0.6289, 0.3463, 0.8964], ["O", 0.7748, 0.5508, 0.5556], ["O", 0.5796, 0.6175, 0.97], ["O", 0.5763, 0.1609, 0.6333], ["Y", 0.5967, 0.7656, 0.8465], ["O", 0.5876, 0.6533, 0.7473], ["Y", 0.1849, 0.66, 0.6785], ["O", 0.1041, 0.6464, 0.971], ["O", 0.0934, 0.8237, 0.6779], ["Y", 0.4044, 0.6056, 0.5167], ["O", 0.2013, 0.1587, 0.6079], ["Y", 0.7379, 0.0156, 0.8304], ["Y", 0.3473, 0.7765, 0.9146], ["Y", 0.0675, 0.7433, 0.9097], ["Y", 0.8497, 0.9228, 0.9163], ["O", 0.3743, 0.9786, 0.757], ["Y", 0.3899, 0.9875, 0.8255], ["Y", 0.963, 0.2139, 0.8419], ["O", 0.1291, 0.1381, 0.9648], ["Y", 0.6598, 0.9949, 0.6324], ["Y", 0.1752, 0.3365, 0.6262], ["O", 0.4281, 0.1577, 0.5517], ["Y", 0.7261, 0.4952, 0.8677], ["O", 0.2747, 0.5081, 0.5508], ["O", 0.887, 0.5054, 0.7676], ["O", 0.0984, 0.5911, 0.477], ["O", 0.3582, 0.3363, 0.6076], ["O", 0.3314, 0.7694, 0.7058], ["Y", 0.4785, 0.8103, 0.748], ["O", 0.0161, 0.5917, 0.5655], ["O", 0.8573, 0.0937, 0.8827], ["Y", 0.4243, 0.1586, 0.7461], ["O", 0.9292, 0.4557, 0.4909], ["Y", 0.9107, 0.1646, 0.6667], ["O", 0.9053, 0.2663, 0.9536], ["O", 0.7454, 0.0583, 0.5707], ["O", 0.461, 0.8481, 0.9631], ["O", 0.793, 0.5105, 0.9348], ["O", 0.2102, 0.2861, 0.5158], ["O", 0.7708, 0.8433, 0.6122], ["O", 0.0556, 0.327, 0.7967], ["Y", 0.1401, 0.7457, 0.5692], ["O", 0.4849, 0.4714, 0.6772], ["O", 0.1926, 0.4974, 0.8253], ["O", 0.256, 0.2388, 0.7566], ["O", 0.7085, 0.4246, 0.7017], ["Y", 0.1047, 0.451, 0.5278], ["Y", 0.512, 0.5436, 0.7959], ["Y", 0.1389, 0.1123, 0.5456], ["O", 0.5962, 0.2329, 0.7398], ["Y", 0.756, 0.3362, 0.7587], ["O", 0.0349, 0.5656, 0.8886], ["O", 0.936, 0.8027, 0.9564], ["O", 0.3508, 0.3801, 0.8817], ["Y", 0.3877, 0.8948, 0.5447], ["O", 0.5974, 0.1632, 0.9753], ["O", 0.0098, 0.6919, 0.8091], ["O", 0.491, 0.9464, 0.5992]]}, "definitions": "The barrier for holes is the channel's valence edge less the insulator's, and that for electrons is the insulator's conduction edge less the channel's. By our own rule, the glass's valence edge passes over one filled level for every 20 anions, which in oxides usually puts it 0.2 to 0.7 eV under the highest, and with nitrogen can put it further. Its conduction edge passes over up to as many empty levels that are spread over fewer than ten atoms.", "run_times": ["r²SCAN and HSE06 on the channel's crystal in our DFT code (8 atoms): 279 s on 16 vCPUs (AMD EPYC).", "melt, quench and vibrations of the glass with PET-MAD, 6 runs (100 atoms): 794 to 1,457 s each on 4 vCPUs (AMD EPYC, Intel Xeon).", "r²SCAN relaxation of the glass in our DFT code, 6 runs (100 atoms): 71 to 793 s each on 16 vCPUs (AMD EPYC, Intel Xeon).", "levels of the glass in our DFT code, once with HSE06 and twice with dielectric-dependent PBE0, 6 runs (100 atoms): 268 to 374 s each on 16 vCPUs (AMD EPYC, Intel Xeon).", "melt and quench of the insulator on the channel with PET-MAD, 10 runs (235 atoms): 1,057 to 1,634 s each on 16 vCPUs (AMD EPYC).", "r²SCAN relaxation of the stack in our DFT code, 10 runs (235 atoms): 208 to 559 s each on 16 vCPUs (AMD EPYC, Intel Xeon)."]}